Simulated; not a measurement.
{"formula": "MnPd6Pt5", "space_group": "Cmmm", "property": "electric field gradients and quadrupole couplings", "method": {"name": "r²SCAN", "program": "dft", "known_error": "In our tests on 74 crystals, none a known magnet or with a U, 83 quadrupole couplings lay typically 10% from the measured ones, but small ones can be far off, and in four salts with nearly degenerate d orbitals Fe's Mössbauer splittings were mostly 1.6 to 3 times too large."}, "notes": ["Spin–orbit coupling is left out, which can move the gradients at and beside Pt. In our tests it moved some heavy elements' by next to nothing, and Bi's in Bi₂Se₃ by over half.", "The gradients are those of the magnetic state, whose order, uneven filling of the orbitals or slight distortion can give a site a gradient or an asymmetry that the structure's symmetry forbids.", "The remaining notes are on the crystal's structure and ground state.", "r²SCAN can give a metal moments that are too large, or that the real one lacks, and can choose the wrong order."], "caution": "Some of these results are doubtful; see the notes after them.", "values": {"sites": null}, "structure": {"cell": {"a": 3.92, "b": 11.733, "c": 7.831}, "sites": [["Mn", "2a", 0, 0, 0], ["Pd", "4l", 0, 0.5, 0.2452], ["Pd", "8n", 0, 0.1666, 0.2465], ["Pt", "2d", 0, 0, 0.5], ["Pt", "4i", 0, 0.3368, 0], ["Pt", "4j", 0, 0.3356, 0.5]], "relaxed_in": "r²SCAN", "starting_structure": "a calculated one from the Alexandria database"}, "ground_state": {"method": "r²SCAN", "program": "dft", "energy_above_hull_meV_per_atom": 26, "magnetic_order": "antiferromagnetic", "kind_of_order_is_decided_in_this_method": false}, "notes_on_the_results": {"notes": ["The gradients are for atoms at rest. Vzz is the tensor's principal value of largest size, in 10²¹ V/m², and η its asymmetry. A site's number counts its element's sites in the structure's order. None is given as a value, since a gradient at Pt didn't settle.", "The gradient at Pt1 didn't settle, since its Vzz of about −3.63 changes by 0.99 on a coarser mesh of k-points.", "At Pt2, Vzz = +2.01 along c and η = 0.46. A coarser mesh of k-points changes it by 10%.", "The gradient at Pt3 didn't settle, since its Vzz of about +1.05 changes by 0.65 on a coarser mesh of k-points.", "By Löwdin's projections, Pt2's d orbitals hold 9.02 electrons, and dxy + dx²−y² − (dxz + dyz)/2 − dz² is +0.08, with z along the axis of Vzz. These counts move charge from anions to cations, so they compare only between sites with like neighbours, and to about 0.03 electron. A positive imbalance makes Vzz more positive, but uneven p orbitals, which aren't counted, often outweigh it.", "Vzz at other sites: Mn +1.09, Pd1 −3.55, Pd2 −1.51 (with η = 0.97, so of unsure sign).", "At another element's site that isn't called unsure, a coarser mesh of k-points may change the gradient by up to a quarter, or by 0.04 × 10²¹ V/m² where it is small.", "The remaining notes are on the crystal's structure and ground state.", "The magnetic order is undecided, since the lowest states are too close to rank with confidence."]}, "run_times": {"this_property": ["r²SCAN single point with electric field gradients, 2 runs (24 atoms, spin-polarised, 800 eV cutoff): 3.5 min (324 k-points) and 12 min (576 k-points) on 16 vCPUs (AMD EPYC).", "r²SCAN single point (24 atoms, 300 k-points, spin-polarised): 86 s on 16 vCPUs (AMD EPYC).", "Together these used 4.4 vCPU-hours."]}}